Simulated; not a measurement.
{"formula": "BaV10O15", "space_group": "Cmce", "property": "refractive index and optical absorption", "method": {"name": "r²SCAN+U by independent particles, moved to HSE06's gap, without excitons, local fields, phonons or spin–orbit coupling", "program": "dft", "known_error": "We have no test on magnets, and in our tests on 54 other crystals with direct gaps over 1.2 eV, it missed the refractive index measured below the gap by 3% on average."}, "notes": ["HSE06 can hold up moments and open a false gap in a compound that is really a metal, as many with one d electron or a mixed valence are.", "The onsets share the error of HSE06's gap. In our tests on seven magnetic oxides of Ti or V, HSE06's gap was 0.9 to 2.2 eV wider than the measured one.", "The remaining notes are on the crystal's structure and ground state.", "In our tests on oxides, the gap in r²SCAN with a U missed measured ones by 0.5 eV on average, and was about as often too wide as too narrow.", "r²SCAN+U can choose the wrong magnetic order, or give one to a crystal that really has none."], "caution": "Some of these results are doubtful; see the notes after them.", "structure": {"cell": {"a": 11.58, "b": 10.173, "c": 9.549}, "sites": [["Ba", "4a", 0, 0, 0], ["V", "8f", 0, 0.1772, 0.3686], ["V", "16g", 0.1248, 0.0862, 0.6416], ["V", "16g", 0.2442, 0.166, 0.1187], ["O", "4b", 0.5, 0, 0], ["O", "8d", 0.26, 0, 0], ["O", "8e", 0.25, 0.3223, 0.25], ["O", "8f", 0, 0.1574, 0.7541], ["O", "16g", 0.123, 0.2381, 0.5032], ["O", "16g", 0.1257, 0.0865, 0.2578]], "relaxed_in": "r²SCAN+U (U = 1 eV on V)", "starting_structure": "a measured one from the Crystallography Open Database"}, "values": {"refractive_index_at_long_wavelengths": 2.53, "electronic_permittivity": 6.38, "refractive_index_at_589_nm": 3.19, "refractive_index_at_589_nm_by_polarisation": {"along a": 3.0, "along b": 2.86, "along c": 3.66}, "birefringence_at_long_wavelengths": 0.281, "birefringence_at_589_nm": 0.753, "abbe_number": null, "onset_of_direct_absorption_at_1_per_μm_eV": 1.87, "onset_above_band_gap_eV": 0.02, "onset_of_direct_absorption_at_10_per_μm_eV": 2.04, "direct_absorption_at_589_nm_per_μm": 18, "efficiency_of_an_ideal_solar_cell_0.5_μm_thick_by_direct_absorption_percent": 25.2}, "ground_state": {"method": "r²SCAN+U", "program": "dft", "energy_above_hull_meV_per_atom": 0, "magnetic_order": "antiferromagnetic", "kind_of_order_is_decided_in_this_method": false}, "notes_on_the_results": {"notes": ["Every transition is moved up by 0.97 eV, which makes the least direct gap 1.87 eV, as in HSE06. That is also its band gap, to within 0.02 eV.", "The transition across r²SCAN+U's least direct gap, at Γ, is forbidden or nearly so: its Kane energy 2|p|²/m is under 0.01 eV. No transition at that point up to 3.0 eV higher has a mean Kane energy of 1 eV.", "The polarisations' onsets lie close together: their spread, from where one reaches 1 per μm to where all do, is 0.03 eV.", "Up to 9 eV, the mean ε₂, smoothed, has peaks of 7.0 at 2.3 eV and 2.9 at 5.6 eV.", "Light of 589 nm lies above the direct gap, so the index there is the real part of a complex one, which we haven't tested and which can change fast with the wavelength. The mean index doesn't rise from 656 nm to 486, where it is 3.28 and 2.27, so it has no Abbe number.", "Sunlight (AM1.5G) offers 18.2 mA/cm² above the band gap of 1.85 eV, of which a film 500 nm thick on a mirror, with no reflection at its front, absorbs 17.6. With only the radiative loss of a perfect absorber with that gap, a film's efficiency would be 25.2%. That is as uncertain as the absorption near the edge.", "The shift exceeds the gap that it corrects, so the strength of the absorption near the edge is uncertain. Where that absorption is strong, the index is uncertain too, even at long wavelengths. In a magnet one shift for all transitions is crude, and those within an ion's own shell, which colour many such crystals, are missing. Its magnetic order, with its orbitals, has less symmetry than the given structure, and so adds to any difference between polarisations. Domains, or warmth, would average that part out.", "The order of its spins splits polarisations that the given structure makes alike, so the spread of the onsets is unsure, and the birefringence may owe something to that order.", "The remaining notes are on the crystal's structure and ground state.", "The magnetic order is undecided, since the lowest states are too close to rank with confidence.", "In its magnetic order, a distortion strains the crystal by up to 0.3% and shifts atoms by up to 0.01 Å, which is averaged out in the structure that is given."]}, "run_times": {"this_property": ["HSE06 single point with band energies (52 atoms, 16 k-points, bands at 5 k-points, spin-polarised): 28 min on 32 vCPUs (AMD EPYC).", "r²SCAN+U single point with independent-particle optics, 2 runs (52 atoms, 72 k-points, spin-polarised): 10 min (1 k-point for the optics, 173 empty bands) and 2.3 h (242 empty bands) on 16 vCPUs (AMD EPYC).", "Together these used 55 vCPU-hours."]}}